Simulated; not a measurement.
{"reaction": "SnCl(OH)3 → SnCl(OH)2 + OH", "what": "Loss of OH from chlorotrihydroxotin as a radical, in the gas", "ligands": {"OH": "hydroxo"}, "about": "Each species is calculated as one uncharged molecule in vacuum, in its lowest form found, whatever its form in a real solid, liquid or vapour. Molecules are chosen to fill series, and some have never been made.", "series": ["Loss of OH from MCl(OH)3 as a radical, in the gas", "Loss of X from SnClX3 as a radical, in the gas", "Loss of OH from Sn(OH)3Z as a radical, in the gas", "Loss of OH from Sn(OH)ₙCl₄₋ₙ as a radical, in the gas"], "method": {"program": "Our DFT code, in Gaussian basis sets, with all electrons and scalar relativity (X2C).", "structures": "Shapes, conformers and spins were searched with the learned potential OrbMol-v2. The lowest few of each spin were then relaxed in PBE0-D3(BJ), which also gave the harmonic vibrations. That used x2c-TZVPPall on C and H, and the energies' basis on other atoms.", "energies": "Single points on those structures, each with a search for lower electronic states, in x2c-TZVPPall (quadruple zeta from K on) with added diffuse functions, and with no counterpoise correction. Open shells are unrestricted, and so is a singlet where that lowers it. Each species has the spin that is lowest in ωB97M-V, which is the main method. ωB97M(2) is a double hybrid.", "CCSD(T)": "On restricted Hartree–Fock orbitals, in x2c-TZVPPall, plus MP2's change on going to x2c-QZVPPall with added diffuse functions. Hf to Hg instead have cc-pwCVTZ-PP and cc-pwCVQZ-PP, with core potentials. The valence is correlated, with any shells just under it, and the rest is frozen. It isn't extrapolated to a complete basis.", "ωB97M-V in PySCF": "A repeat in a second code, PySCF, on the same structures, in def2-TZVPPD, which has core potentials beyond Kr and otherwise no relativity.", "thermal_terms": "An ideal gas at 1 bar, of rigid rotors with PBE0-D3(BJ)'s unscaled harmonic vibrations. The entropy of modes under about 100 cm⁻¹ is damped by Grimme's formula. Only one conformer counts, so entropies and free energies of floppy molecules are rough. All the methods share these terms, and the spin–orbit shift.", "charges_and_bond_orders": "Intrinsic charges and spin populations come from our DFT code's own form of intrinsic atomic orbitals, and bond orders are Wiberg–Mayer indices in similar orbitals.", "spin_orbit_coupling": "Its shift is that of self-consistent two-component PBE0, in a triple-zeta basis with spin–orbit core potentials on heavy atoms. A light degenerate radical has its first-order lowering instead, and a free F, Cl or Br atom has its hydride's shift plus that lowering (an atom's from our DFT code's built-in PBE atom)."}, "check_against_measurements": "This reaction counts as unchecked, as the check had too few cases like it. On 36 measured main-group bond enthalpies (nearly all to H, halogens or alkyls, and none of them to Ga or In), ωB97M-V is off by a mean of 10 kJ/mol (3.1%), and passes the marks that were set beforehand.", "check_of_the_search": "Of 139 random reactions that were searched again, with 2.5 times the effort and other random starts, 0 of 263 species and 2 of 32 saddles came out over 4 kJ/mol lower. The largest fall in a barrier was 41 kJ/mol (13%). The reaction enthalpies moved by a mean of 0.1 kJ/mol (0.04%). That leaves out 1 whose repeat hadn't ended.", "products_less_reactants": {"enthalpy_at_298_K_kJ_per_mol": {"ωB97M-V": 362.1, "PBE0-D3(BJ)": 347.4, "r²SCAN-D4": 344.2, "ωB97M(2)": 371.0, "CCSD(T)": 370.1, "ωB97M-V in PySCF": 359.3}, "agreement": "The 6 values agree on its sign. They span 27 kJ/mol, or 7% of ωB97M-V's.", "its_parts_kJ_per_mol": {"ωB97M-V electronic energy": 373.1, "spin–orbit shift": -1.0, "PBE0-D3(BJ) zero-point energy": -13.8, "heating to 298 K": 3.9}, "PBE0-D3(BJ)_entropy_at_298_K_J_per_mol_K": 145, "ωB97M-V_Gibbs_energy_at_1_bar_kJ_per_mol": {"298 K": 319, "500 K": 289, "700 K": 260}, "D3(BJ)_dispersion's_part_of_PBE0's_value_kJ_per_mol": 3.7}, "the_broken_bond_in_PBE0-D3(BJ)": {"ligand": "OH", "distances_Å": {"Sn–O": 1.942}, "bond_order": 0.75, "relaxed_force_constant_N_per_m": 341, "ligand's_intrinsic_charge_e": -0.46, "ligand's_Bader_charge_e": -0.61, "electronic_energy_to_part_the_unrelaxed_fragments_kJ_per_mol": 367, "their_relaxation_afterwards_kJ_per_mol": {"the rest": -9, "the ligand": 0}}, "ceilings_on_the_rate": {"method": "A rough ceiling, as no path was searched: the equilibrium constant, times the rate at which the two products would rejoin if every collision of hard spheres 5 Å across did so, and at most kT/h. A barrier to rejoining, a change of spin or the need to line up makes the real rate lower, perhaps by powers of ten. It's the forward rate alone, in the high-pressure limit, so a small molecule at a reactor's pressure can be far slower, and a surface far faster. The rates aren't checked against measurements, and an error of 10 kJ/mol changes one 8-fold at 300 °C. The methods share their entropies, whose error can be tenfold too, and isn't in the spread.", "200 °C": {"log10_of_the_rate_per_s": {"ωB97M-V": -22.4, "PBE0-D3(BJ)": -20.7, "r²SCAN-D4": -20.4, "ωB97M(2)": -23.3, "CCSD(T)": -23.2}, "spread_across_methods_in_powers_of_ten": 3.0, "in_ωB97M-V": {"set_by": "the products' parting", "ΔH_kJ_per_mol": 362, "log10_of_the_prefactor_of_exp(−ΔH/RT)_per_s": 17.6}}, "300 °C": {"log10_of_the_rate_per_s": {"ωB97M-V": -15.4, "PBE0-D3(BJ)": -14.1, "r²SCAN-D4": -13.8, "ωB97M(2)": -16.2, "CCSD(T)": -16.1}, "spread_across_methods_in_powers_of_ten": 2.4, "in_ωB97M-V": {"set_by": "the products' parting", "ΔH_kJ_per_mol": 361, "log10_of_the_prefactor_of_exp(−ΔH/RT)_per_s": 17.5}}, "400 °C": {"log10_of_the_rate_per_s": {"ωB97M-V": -10.5, "PBE0-D3(BJ)": -9.4, "r²SCAN-D4": -9.2, "ωB97M(2)": -11.2, "CCSD(T)": -11.2}, "spread_across_methods_in_powers_of_ten": 2.1, "in_ωB97M-V": {"set_by": "the products' parting", "ΔH_kJ_per_mol": 360, "log10_of_the_prefactor_of_exp(−ΔH/RT)_per_s": 17.4}}}, "species": [{"species": "SnCl(OH)3", "name": "chlorotrihydroxotin", "formula": "H3ClO3Sn", "spin": "singlet", "starts_relaxed": {"by the learned potential": 32, "by DFT, until clearly higher": 5}, "in_PBE0-D3(BJ)": {"bonds_to_the_centre": [{"ligand": "Cl", "count": 1, "distances_Å": {"Sn–Cl": 2.307}, "bond_order": 0.82, "relaxed_force_constant_N_per_m": 214, "ligand's_intrinsic_charge_e": -0.38}, {"ligand": "OH", "count": 3, "distances_Å": {"Sn–O": 1.935}, "bond_order": 0.77, "relaxed_force_constant_N_per_m": 356, "ligand's_intrinsic_charge_e": -0.45}], "angles_degrees": {"Cl–Sn–O": [107, 109, 113], "O–Sn–O": [105, 109, 113]}, "centre's_charge_e": {"intrinsic": 1.75, "Bader": 2.38}, "dipole_moment_D": 1.29, "highest_filled_level_eV": -9.35, "orbital_gap_eV": 7.2, "zero_point_energy_kJ_per_mol": 106.9, "entropy_at_298_K_J_per_mol_K": 396, "strongest_harmonic_infrared_bands_[cm⁻¹,km/mol]": [[653, 102], [663, 104], [874, 94], [3891, 183], [3899, 82]], "atoms_Å": "Sn 0.000 0.000 0.000; Cl 0.419 -1.941 -1.174; O 1.598 0.517 0.962; H 1.870 1.412 0.746; O -0.431 1.514 -1.136; H -1.361 1.564 -1.367; O -1.502 -0.352 1.180; H -1.694 -1.288 1.266"}}, {"species": "SnCl(OH)2", "name": "chlorodihydroxotin", "formula": "H2ClO2Sn", "spin": "doublet", "⟨S²⟩_in_ωB97M-V": 0.756, "starts_relaxed": {"by the learned potential": 32, "by DFT, until clearly higher": 4}, "in_PBE0-D3(BJ)": {"bonds_to_the_centre": [{"ligand": "Cl", "count": 1, "distances_Å": {"Sn–Cl": 2.362}, "bond_order": 0.83, "relaxed_force_constant_N_per_m": 185, "ligand's_intrinsic_charge_e": -0.39}, {"ligand": "OH", "count": 2, "distances_Å": {"Sn–O": 1.961}, "bond_order": 0.83, "relaxed_force_constant_N_per_m": 303, "ligand's_intrinsic_charge_e": -0.43}], "angles_degrees": {"Cl–Sn–O": [109], "O–Sn–O": [101]}, "centre's_charge_e": {"intrinsic": 1.26, "Bader": 1.74}, "centre's_intrinsic_spin_population": 0.57, "dipole_moment_D": 2.26, "highest_filled_level_eV": -7.2, "orbital_gap_eV": 2.85, "zero_point_energy_kJ_per_mol": 70.5, "entropy_at_298_K_J_per_mol_K": 358, "strongest_harmonic_infrared_bands_[cm⁻¹,km/mol]": [[234, 137], [341, 64], [608, 158], [857, 113], [3887, 190]], "atoms_Å": "Sn 0.000 0.000 0.000; Cl 1.466 1.842 -0.194; O 0.207 -0.797 1.780; H 0.158 -0.152 2.490; O 0.663 -1.462 -1.127; H 0.868 -1.185 -2.023"}}, {"species": "OH", "name": "hydroxyl radical", "formula": "HO", "smiles": "[OH]", "spin": "doublet", "⟨S²⟩_in_ωB97M-V": 0.753}], "run_times": ["search over shapes, conformers and spins, with the learned potential OrbMol-v2, 3 runs (2 to 8 atoms): 14 to 48 s each on 4 vCPUs (AMD EPYC, Intel Xeon).", "PBE0-D3(BJ) relaxations and vibrations, in our DFT code, 3 runs (2 to 8 atoms): 5 to 507 s each on 4 vCPUs (AMD EPYC).", "single points in four functionals, with PBE0's charges and bond orders, in our DFT code, 3 runs (2 to 8 atoms): 8 to 75 s each on 4 vCPUs (AMD EPYC).", "PBE0 single points without and with spin–orbit coupling, in our DFT code, 3 runs (2 to 8 atoms): 4 to 40 s each on 4 vCPUs (AMD EPYC).", "CCSD(T) in a triple-zeta basis, and MP2 in a quadruple-zeta one, in our DFT code (8 atoms): 33 s on 16 vCPUs (Intel Xeon).", "CCSD(T) in a triple-zeta basis, and MP2 in a quadruple-zeta one, in our DFT code (6 atoms): 94 s on 8 vCPUs (AMD EPYC).", "CCSD(T) in a triple-zeta basis, and MP2 in a quadruple-zeta one, in our DFT code (2 atoms): 3 s on 4 vCPUs (AMD EPYC).", "PBE0-D3(BJ) single points of the two unrelaxed fragments, in our DFT code (6 atoms): 9 s on 4 vCPUs (AMD EPYC)."]}